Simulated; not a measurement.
{"formula": "Cu2CdSnS4", "space_group": "Pmn2_1", "property": "point defect", "of": {"defect": "S vacancy", "site": ["S", "4b", 0.257, 0.1477, 0.3573]}, "method": {"name": "DD-RSH-CAM supercell at one k-point, with the atoms held where r²SCAN left them after a search in PBEsol, and corrected for its size", "program": "VASP 6.6.1, with our DFT code for the band gap and the permittivities, and pydefect 0.10.1 for the correction", "known_error": "Seven anion vacancies' levels were 0.2 eV from measured ones on average."}, "notes": ["The remaining notes are on the crystal's structure and ground state.", "r²SCAN puts Cu's and Ag's filled d levels too high, so such a compound's gap is typically 0.6 to 1.1 eV too narrow, and can close."], "caution": "Some of these results are doubtful; see the notes after them.", "values": {"host_band_gap_eV": 1.56, "stable_charges": [0], "further_charges_may_be_stable": true, "transition_levels": []}, "structure": {"cell": {"a": 7.853, "b": 6.719, "c": 6.43}, "sites": [["Cu", "4b", 0.2504, 0.1677, 0], ["Cd", "2a", 0, 0.3335, 0.5015], ["Sn", "2a", 0, 0.6737, 0.9994], ["S", "2a", 0, 0.3235, 0.8981], ["S", "2a", 0, 0.6951, 0.3787], ["S", "4b", 0.257, 0.1477, 0.3573]], "relaxed_in": "r²SCAN", "starting_structure": "a guess, made by putting other elements into a known structure and scaling its cell"}, "ground_state": {"method": "r²SCAN", "program": "our DFT code", "energy_above_hull_meV_per_atom": 9, "magnetic_order": "none"}, "notes_on_the_results": {"notes": ["Those differ slightly, which adds to the error of any difference between the runs, and can by itself fail a check.", "Charges from +2 to 0 were calculated, in a supercell of 64 atoms whose images lie 12.2 Å apart. There, at one mean-value k-point, away from Γ, VASP relaxed eight defect structures with PBEsol, and then, with r²SCAN, the best at each charge that the defect held. A relaxation stops, often at its first step in the second functional, once it is predicted to gain under 4 meV more in the first or 8 meV in the second, and that gain is counted. One that runs out of steps may have up to 50 meV left. The size correction (after Kumagai and Oba) uses a static permittivity of 10.8 to 11.8 by axis, from our DFT code's perturbation theory with r²SCAN. That functional gives this crystal a direct gap of only 0.33 eV, so the permittivity is a rough one, from a coarse k-mesh that avoids the points of high symmetry. Of three sites it is on the one that is lowest at a charge of +2, by 0.11 and 0.27 eV in PBEsol. Its other charges were started only there, and on another site its levels may differ.", "VASP then ran DD-RSH-CAM on one of the defect's structures and on the perfect cell, with the atoms held. Those are the states that were stable in r²SCAN or might become so, and the hybrid hasn't tested any other charge. The valence-band top is the perfect cell's highest level, moved by r²SCAN's step from its k-point to the true top, and the gap of 1.6 eV is DD-RSH-CAM's by our DFT code. These values leave out spin–orbit coupling, which narrows the ground state's gap by 0.02 eV. DD-RSH-CAM's share of exact exchange falls from 100% at short range to 11% at long range, which is the inverse of the crystal's electronic permittivity, and is half way between at 0.4 Å. In our tests DD-RSH-CAM gives Cu₂O its measured gap, but makes those of CuCl, CuBr and CuI 0.5 to 0.8 eV too wide.", "The defect is neutral at every Fermi level, with no level found in the gap. No positive state was found to be stable in the gap. No negative state was found to be stable in the gap.", "Counting from the valence-band top, the study from r²SCAN's energies, in HSE06's gap of 1.1 eV, has no level in the gap.", "At a charge of 0, its 2 nearest Cu (at first 2.31 Å away) move about 0.6 Å outwards, its nearest Sn (at first 2.43 Å away) moves about 0.5 Å inwards, and its nearest Cd (at first 2.55 Å away) moves about 0.25 Å inwards.", "No run was made at a negative charge, since the search stops where PBEsol shows no level of the defect's own for more electrons, so such a state isn't ruled out.", "Another form of this crystal is 3 meV per atom lower, so this one may be unstable to a distortion that this supercell can't hold."]}, "run_times": {"this_property": ["Our DFT code, r²SCAN DFPT permittivity and Born charges with their ground state (16 atoms, 120 k-points, further k-points of its own for the field's response): 2.6 min on 16 vCPUs (AMD EPYC).", "Our DFT code, RPA@r²SCAN dielectric matrix at one q-point with its ground state (16 atoms, 2 k-points, 1,415 empty bands, 150 eV screening cutoff): 74 s on 16 vCPUs (Intel Xeon).", "Our DFT code, DD-RSH-CAM single point (16 atoms, 54 k-points): 6.6 min on 16 vCPUs (Intel Xeon).", "Our DFT code, DD-RSH-CAM's screened stand-in single point with band energies (16 atoms, 54 k-points, bands at 1 k-point): 8.1 min on 16 vCPUs (Intel Xeon).", "Our DFT code, r²SCAN single point (16 atoms, 36 k-points): 21 s on 4 vCPUs (Intel Xeon).", "Our DFT code, HSE06 single point with band energies (16 atoms, 54 k-points, bands at 1 k-point): 5.2 min on 16 vCPUs (Intel Xeon).", "Our DFT code, r²SCAN single point with band energies (16 atoms, 64 k-points, bands at 4 k-points): 25 s on 4 vCPUs (Intel Xeon).", "Our DFT code, r²SCAN DFPT permittivity and Born charges with their ground state (16 atoms, 36 k-points): 6.5 min on 16 vCPUs (Intel Xeon).", "Our DFT code, r²SCAN DFPT Γ-point phonons with their ground state (16 atoms, 36 k-points): 57 min on 16 vCPUs (Intel Xeon).", "pydefect, finite-size charge corrections, 5 runs: 2 s each on 4 vCPUs, summing to 10 s.", "Its runs, timed or not, include those on the perfect crystal, and the semilocal search for the defect's structures."]}}